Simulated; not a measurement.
{"material": "amorphous SiO₂/largely crystalline HfO₂ with an oxide layer of 75% Ti and 25% Eu", "family": "dipole layers between amorphous silica and largely crystalline hafnia", "design": {"dopant": "Eu", "codopant": "Ti", "share": 75}, "added_cations_1e14_per_cm2": {"Eu": 1.81, "Ti": 5.44}, "method": "Learned potentials made this structure. NEP89 quenched the two films, and PET-MAD relaxed them, and then, with every mass set to 25 u, melted the middle of the stack at 5000 K, held it at 3200 K for 4.5 ps, cooled it to 1400 K in 9 ps and then to 100 K, and relaxed it. r²SCAN in VASP at 420 eV (PAW, Γ point, dipole correction) then relaxed it for up to 12 steps, towards 0.12 eV/Å. Atoms tagged 0 stayed where the potentials put them, and those tagged 2 moved as one body. A threshold shift is the vacuum step of a blank, which is the same stack with a layer of HfO₂, less this stack's. The learned potential is poor for open 4f shells, so it melted Y in place of Eu, and only the DFT relaxation tells the two apart. There Eu is trivalent, with its 4f electrons held in the core, so their levels are left out of the gap. Our DFT code has no PAW file of Eu, Gd or Yb with 4f in the core, so VASP calculated these cells. The undoped ones are our DFT code's.", "check_against_measurements": "This method missed its check: for six elements, differences between mean shifts were 0.32 V off, where 0.25 was allowed and predicting no change gives 0.44. That supports a large change's direction, and not its size. The other quantities are unchecked. No measured shift was compared for Eu. Measured with Ti alone, in other stacks: about +0.25 V for 1 nm of its oxide (Maeng et al., Applied Physics Letters 96, 082905, 2010).", "limits": "There is no silicon channel, gate metal or fixed charge, and the layer was put at the interface by hand. The potentials have no explicit long-range electrostatics. PET-MAD's energies favour large dipoles more than r²SCAN's do, so it probably exaggerates differences between layers. The slab's free faces can set its gap. The melt's height is fixed by an assumed volume for each oxide, which the added thickness mostly repeats.", "note": "This is one small glass. Its step scatters from glass to glass by 0.6 to 1.2 V, depending on the layer, so only the mean of many is a prediction. A state's shares are of its weight inside VASP's PAW spheres, and another division would give other shares.", "zero_of_the_shifts": "The blank only adds HfO₂ to HfO₂, which should shift nothing, yet its vacuum step lies 0.26 ± 0.05 V from that of the stack with no layer, for an unknown cause. So the zero of these shifts is unsure by about that much, and those from the blank were mostly more negative than the measured ones. This layer's mean shift is negative from the blank and positive from the stack with no layer, so the calculation doesn't show which way it moves a threshold.", "threshold_shift_of_all_cells_V": {"mean": -0.197, "standard_error": 0.057, "cells": 125, "mean_from_the_stack_with_no_layer": 0.061}, "r2SCAN": {"vacuum_step_hafnia_less_silica_eV": -0.185, "slab_gap_eV": 2.161, "highest_filled_state_shares": {"O": 0.94, "Si": 0.0, "Hf": 0.06, "Ti": 0.0, "Eu": 0.0}, "lowest_empty_state_shares": {"O": 0.1, "Si": 0.01, "Hf": 0.01, "Ti": 0.88, "Eu": 0.0}, "threshold_shift_V": -1.399, "largest_force_left_eV_per_angstrom": 0.099, "dopants": {"Eu": {"effective_coordination_number": 5.15, "oxygen_bond_angstrom": 2.289, "share_of_its_oxygens_on_Si": 0.58, "share_of_its_oxygens_on_Hf": 0.33}, "Ti": {"effective_coordination_number": 4.3, "oxygen_bond_angstrom": 1.872, "share_of_its_oxygens_on_Si": 0.39, "share_of_its_oxygens_on_Hf": 0.52}}, "Si_O_Si_bridges": 41, "oxygens_on_one_Si": 14, "O_O_bonds": 0}, "structure_from_the_learned_potentials": {"cell_angstrom": [10.5, 10.5, 29.0], "elements": "O O Si O O O O Si O O O Si O O O Si O Si Si O O O O O O O Si O Si Si O O O Si O O Si O Si O Si O O O O Si O O Si O Si O O O O Si O O Si O O Si Si O O Si Si O Si Si O O O Hf O Hf O Hf Hf Hf Hf Hf O O O O O Hf O O O O O O O Hf O Hf O Hf O Hf O O Hf O Hf O Hf O O O Hf O O O O Hf O O O O O Hf O Hf Hf O O O Hf O Hf O O O O Hf O Hf O O O O O O O O Ti O O Ti Eu Ti O O O O O O Ti O Ti Eu O Ti O", "tags": "01110110011110011111010011011001010100000110011000001100011110110000110111122212122222121112121122212221112212111122212212121121121111112222212111111111111111111111111", "positions_angstrom": [[8.967, 6.445, 8.249], [8.836, 1.782, 14.945], [2.701, 2.953, 11.682], [4.91, 6.822, 9.811], [9.405, 0.626, 8.135], [8.335, 5.406, 12.355], [9.425, 4.594, 10.346], [9.169, 3.607, 6.38], [5.308, 5.463, 5.422], [2.827, 3.718, 13.151], [6.721, 0.101, 12.617], [7.52, 6.765, 11.877], [3.442, 6.507, 12.125], [7.286, 8.563, 8.013], [1.901, 3.538, 7.662], [5.227, 9.91, 12.54], [8.581, 0.34, 10.754], [2.05, 4.369, 9.065], [9.62, 10.448, 9.577], [2.747, 9.764, 9.849], [4.008, 9.13, 7.502], [3.646, 4.693, 9.151], [6.119, 5.39, 7.854], [0.86, 5.498, 8.923], [5.283, 8.427, 11.893], [2.13, 2.287, 18.334], [3.455, 10.267, 8.497], [6.482, 1.764, 10.473], [1.83, 0.025, 10.966], [6.698, 5.622, 6.302], [3.082, 10.198, 5.34], [0.518, 0.437, 10.155], [2.336, 0.606, 7.674], [7.895, 8.266, 14.588], [7.866, 4.524, 5.955], [2.171, 1.406, 11.837], [9.377, 0.523, 6.508], [7.292, 7.122, 5.946], [1.704, 3.716, 6.06], [3.676, 7.601, 5.206], [1.979, 0.696, 6.079], [1.728, 9.452, 12.149], [5.534, 3.188, 13.472], [3.804, 6.419, 7.386], [4.608, 0.813, 9.02], [0.795, 5.87, 16.374], [4.483, 0.346, 11.482], [8.884, 2.026, 6.056], [8.414, 7.812, 8.924], [9.402, 3.874, 7.965], [4.685, 5.792, 8.577], [0.396, 0.261, 5.931], [1.766, 3.671, 10.533], [4.1, 0.667, 18.03], [2.661, 4.949, 5.497], [9.754, 5.168, 8.87], [0.123, 4.007, 5.698], [10.23, 3.708, 12.937], [7.471, 1.134, 11.591], [8.592, 5.98, 17.808], [7.815, 7.316, 10.397], [7.172, 8.71, 6.379], [9.876, 4.895, 11.878], [4.15, 2.817, 10.934], [8.358, 9.813, 6.01], [4.127, 9.036, 5.885], [3.829, 6.07, 5.803], [2.122, 2.226, 5.503], [4.782, 6.941, 11.437], [4.91, 1.486, 10.438], [5.762, 9.239, 5.713], [9.589, 8.845, 9.3], [5.895, 1.831, 19.339], [0.133, 2.836, 17.959], [9.171, 1.678, 19.1], [3.905, 9.38, 22.259], [0.404, 5.499, 23.739], [2.152, 1.544, 23.362], [9.349, 5.989, 19.693], [7.4, 4.136, 22.269], [7.54, 2.922, 18.909], [2.153, 6.796, 23.367], [9.143, 5.546, 21.787], [7.405, 7.944, 23.794], [9.141, 0.296, 21.776], [0.403, 7.942, 23.789], [3.851, 9.271, 20.153], [0.403, 4.133, 22.264], [7.359, 9.914, 20.149], [9.277, 9.068, 14.698], [4.225, 2.362, 15.932], [5.656, 8.266, 21.978], [6.062, 5.995, 11.988], [2.152, 5.545, 21.783], [0.755, 6.683, 19.833], [7.33, 5.048, 16.559], [7.4, 2.691, 23.791], [7.402, 9.382, 22.259], [9.149, 3.02, 21.975], [7.648, 7.987, 17.563], [9.152, 8.266, 21.975], [0.402, 9.381, 22.26], [7.397, 0.249, 23.733], [0.31, 4.096, 19.929], [4.243, 6.159, 17.036], [0.432, 9.437, 20.129], [9.148, 1.545, 23.361], [5.651, 3.019, 21.977], [2.084, 8.248, 19.746], [5.654, 5.548, 21.785], [0.003, 5.338, 15.082], [6.122, 6.512, 17.525], [9.716, 0.226, 15.652], [0.366, 0.778, 17.342], [3.904, 0.246, 23.732], [2.154, 3.016, 21.972], [0.403, 2.689, 23.784], [9.192, 10.125, 19.41], [5.65, 0.296, 21.773], [3.903, 7.941, 23.789], [7.794, 4.439, 20.054], [2.153, 8.266, 21.975], [2.005, 9.255, 18.013], [5.654, 6.795, 23.372], [1.805, 8.301, 14.426], [4.27, 2.823, 18.304], [5.651, 1.542, 23.362], [6.105, 3.762, 17.651], [3.735, 3.874, 20.04], [0.395, 0.248, 23.732], [5.471, 10.339, 19.555], [7.881, 6.991, 15.627], [2.142, 5.008, 19.399], [8.658, 7.887, 19.329], [3.967, 8.066, 16.372], [2.649, 10.27, 15.88], [7.4, 5.499, 23.749], [9.152, 6.796, 23.371], [3.9, 2.688, 23.791], [3.903, 4.133, 22.266], [2.15, 0.294, 21.779], [8.692, 3.509, 17.293], [3.903, 5.498, 23.741], [3.109, 6.756, 18.778], [6.054, 9.272, 17.951], [0.349, 6.129, 12.002], [6.725, 9.185, 15.218], [8.773, 9.749, 17.419], [4.228, 3.579, 14.666], [0.512, 2.91, 15.928], [2.363, 6.154, 15.804], [7.103, 3.924, 13.081], [4.974, 10.049, 16.071], [2.14, 8.272, 16.254], [7.92, 2.492, 12.384], [5.019, 5.057, 15.428], [3.352, 4.493, 17.662], [0.753, 0.441, 14.361], [7.854, 4.22, 14.709], [0.786, 4.892, 17.671], [2.22, 0.514, 17.521], [0.544, 7.422, 16.816], [9.785, 3.392, 14.756], [1.846, 6.171, 13.442], [7.726, 7.837, 13.033], [2.148, 10.02, 13.838], [4.268, 10.024, 13.853]]}, "structure_after_r2SCAN": {"cell_angstrom": [10.5, 10.5, 29.0], "elements": "O O Si O O O O Si O O O Si O O O Si O Si Si O O O O O O O Si O Si Si O O O Si O O Si O Si O Si O O O O Si O O Si O Si O O O O Si O O Si O O Si Si O O Si Si O Si Si O O O Hf O Hf O Hf Hf Hf Hf Hf O O O O O Hf O O O O O O O Hf O Hf O Hf O Hf O O Hf O Hf O Hf O O O Hf O O O O Hf O O O O O Hf O Hf Hf O O O Hf O Hf O O O O Hf O Hf O O O O O O O O Ti O O Ti Eu Ti O O O O O O Ti O Ti Eu O Ti O", "tags": "01110110011110011111010011011001010100000110011000001100011110110000110111122212122222121112121122212221112212111122212212121121121111112222212111111111111111111111111", "positions_angstrom": [[8.967, 6.445, 8.249], [8.987, 1.648, 15.012], [2.725, 2.915, 11.639], [4.914, 6.86, 9.756], [9.405, 0.626, 8.135], [8.271, 5.28, 12.316], [9.45, 4.569, 10.342], [9.169, 3.607, 6.38], [5.308, 5.463, 5.422], [2.886, 3.632, 13.122], [6.758, 0.006, 12.571], [7.5, 6.685, 11.846], [3.413, 6.46, 12.011], [7.286, 8.563, 8.013], [1.901, 3.538, 7.662], [5.253, 9.864, 12.488], [8.551, 0.211, 10.674], [2.05, 4.372, 9.063], [9.65, 10.394, 9.543], [2.764, 9.735, 9.839], [4.008, 9.13, 7.502], [3.643, 4.701, 9.152], [6.119, 5.39, 7.854], [0.86, 5.498, 8.923], [5.275, 8.402, 11.828], [2.322, 2.167, 18.253], [3.455, 10.267, 8.497], [6.519, 1.767, 10.503], [1.849, -0.023, 10.967], [6.698, 5.622, 6.302], [3.082, 10.198, 5.34], [0.521, 0.375, 10.172], [2.336, 0.606, 7.674], [8.057, 8.152, 14.551], [7.866, 4.524, 5.955], [2.189, 1.382, 11.771], [9.377, 0.523, 6.508], [7.292, 7.122, 5.946], [1.704, 3.716, 6.06], [3.676, 7.601, 5.206], [1.979, 0.696, 6.079], [1.793, 9.39, 12.135], [5.627, 2.999, 13.39], [3.804, 6.419, 7.386], [4.608, 0.813, 9.02], [0.889, 5.762, 16.4], [4.514, 0.357, 11.482], [8.884, 2.026, 6.056], [8.414, 7.812, 8.924], [9.402, 3.874, 7.965], [4.685, 5.792, 8.577], [0.396, 0.261, 5.931], [1.773, 3.675, 10.533], [4.268, 0.522, 18.022], [2.661, 4.949, 5.497], [9.754, 5.168, 8.87], [0.123, 4.007, 5.698], [10.302, 3.721, 12.948], [7.516, 1.036, 11.561], [8.79, 5.845, 17.76], [7.837, 7.295, 10.391], [7.172, 8.71, 6.379], [9.863, 4.875, 11.886], [4.166, 2.815, 10.881], [8.358, 9.813, 6.01], [4.127, 9.036, 5.885], [3.829, 6.07, 5.803], [2.122, 2.226, 5.503], [4.768, 6.927, 11.377], [4.945, 1.486, 10.43], [5.762, 9.239, 5.713], [9.64, 8.801, 9.234], [6.139, 1.648, 19.19], [0.342, 2.695, 17.926], [9.378, 1.52, 19.015], [4.154, 9.148, 22.138], [0.652, 5.267, 23.618], [2.401, 1.312, 23.241], [9.587, 5.84, 19.632], [7.649, 3.904, 22.148], [7.759, 2.748, 18.773], [2.402, 6.564, 23.246], [9.392, 5.315, 21.666], [7.654, 7.712, 23.672], [9.39, 0.064, 21.655], [0.652, 7.71, 23.668], [4.094, 9.05, 20.05], [0.652, 3.901, 22.143], [7.581, 9.723, 20.04], [9.477, 8.897, 14.61], [4.38, 2.197, 15.892], [5.905, 8.034, 21.857], [6.026, 5.984, 11.914], [2.401, 5.314, 21.662], [0.981, 6.499, 19.786], [7.553, 4.933, 16.525], [7.649, 2.459, 23.67], [7.651, 9.15, 22.138], [9.398, 2.788, 21.854], [7.822, 7.834, 17.554], [9.401, 8.034, 21.854], [0.651, 9.149, 22.139], [7.646, 0.017, 23.612], [0.573, 3.88, 19.864], [4.399, 6.009, 16.93], [0.651, 9.236, 20.029], [9.397, 1.314, 23.24], [5.9, 2.788, 21.856], [2.31, 8.074, 19.662], [5.903, 5.316, 21.664], [0.005, 5.231, 15.168], [6.28, 6.339, 17.422], [9.837, 0.039, 15.634], [0.538, 0.652, 17.254], [4.153, 0.014, 23.611], [2.403, 2.785, 21.851], [0.652, 2.458, 23.663], [9.417, 9.974, 19.369], [5.899, 0.065, 21.652], [4.152, 7.709, 23.668], [8.035, 4.225, 19.943], [2.402, 8.035, 21.854], [2.22, 9.12, 17.968], [5.903, 6.563, 23.251], [1.9, 8.167, 14.412], [4.494, 2.673, 18.215], [5.9, 1.31, 23.241], [6.322, 3.609, 17.533], [3.978, 3.676, 19.943], [0.644, 0.017, 23.611], [5.686, 10.176, 19.487], [8.018, 6.885, 15.597], [2.373, 4.832, 19.342], [8.879, 7.715, 19.276], [4.126, 7.912, 16.267], [2.78, 10.138, 15.838], [7.648, 5.268, 23.628], [9.4, 6.565, 23.25], [4.148, 2.457, 23.67], [4.152, 3.901, 22.145], [2.399, 0.062, 21.658], [8.94, 3.384, 17.194], [4.152, 5.267, 23.62], [3.285, 6.594, 18.66], [6.23, 9.096, 17.895], [0.241, 6.18, 12.029], [6.956, 9.151, 15.169], [8.955, 9.58, 17.377], [4.316, 3.415, 14.592], [0.764, 2.823, 15.879], [2.442, 6.022, 15.798], [7.235, 3.72, 13.094], [5.151, 9.979, 16.022], [2.289, 8.132, 16.244], [8.101, 2.31, 12.397], [5.046, 4.929, 15.276], [3.56, 4.338, 17.597], [0.864, 0.346, 14.358], [7.957, 4.052, 14.702], [0.953, 4.762, 17.673], [2.39, 0.399, 17.48], [0.674, 7.319, 16.845], [9.941, 3.266, 14.809], [1.862, 6.03, 13.407], [7.764, 7.719, 13.02], [2.243, 9.882, 13.841], [4.332, 9.93, 13.818]]}, "run_times": ["melt and quench of 2 cells with the learned potential PET-MAD, 64 runs (167 atoms): 2,162 to 5,588 s each on 4 vCPUs (AMD EPYC, Intel Xeon).", "r²SCAN relaxation in VASP, 128 runs (167 atoms): 905 to 18,581 s each on 16 vCPUs (AMD EPYC, Intel Xeon).", "HSE06 single point in VASP, 4 runs (167 atoms): 1,545 to 2,309 s each on 16 vCPUs (AMD EPYC)."]}